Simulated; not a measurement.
{"formula": "Sr5Ga2", "space_group": "C2/c", "property": "orbital make-up of the electronic states", "method": {"name": "r²SCAN, with Löwdin's projections of the states", "program": "our DFT code", "known_error": "In our tests on 61 crystals, our DFT code and VASP agreed within 0.05 eV on a centre and 1 point on a share nine times in ten, but another choice of orbitals often changes a share by 10 to 60% of itself, and typically moves a centre by 0.1 eV, or by 0.3 for an early metal's d and 0.7 for a metal's p."}, "notes": ["Our DFT code projects the states on free atoms' orbitals, made orthogonal by Löwdin's method, and our own script averages over energy, so counts and shares are approximate."], "caution": "Some of these results are doubtful; see the notes after them.", "structure": {"cell": {"a": 18.351, "b": 7.512, "c": 8.342, "beta": 98.73}, "sites": [["Sr", "4e", 0, 0.069, 0.25], ["Sr", "8f", 0.0874, 0.385, 0.9233], ["Sr", "8f", 0.2182, 0.0728, 0.3203], ["Ga", "8f", 0.1096, 0.2161, 0.5743]], "relaxed_in": "r²SCAN", "starting_structure": "a calculated one from the Alexandria database"}, "values": {"filled_shells": null, "shares_at_the_fermi_level_percent": null}, "ground_state": {"method": "r²SCAN", "program": "our DFT code", "energy_above_hull_meV_per_atom": 13, "magnetic_order": "ferrimagnetic"}, "notes_on_the_results": {"notes": ["A run for this analysis departs from the ground state's: a moment differs by 0.22 μB. So one of the two isn't converged, or they are in different states. For that reason its figures, which follow, don't count as the crystal's values. Filled states per atom, of the shells that this analysis covers, with their centre, and in brackets their mean energies around the 10% and the 90% mark: Ga 4s, 1.7 electrons at −5.54 eV (−5.86 to −3.71); Ga 4p, 3.6 electrons at −0.76 eV (−1.89 to −0.13). Energies are from the Fermi level, and states are counted down to −17 eV. A shell may have gaps between its marks, and a little weight in a distant band can pull either one far out.", "A run for this analysis departs from the ground state's: a moment differs by 0.22 μB. So one of the two isn't converged, or they are in different states. For that reason its figures, which follow, don't count as the crystal's values. States at the Fermi level, per eV and per atom of each element: Sr 4d 0.348, Ga 4s 0.006 and Ga 4p 0.805. So the states there are 47% Sr 4d, 44% Ga 4p and 9% in other orbitals. The d shell of Sr is wide enough to take in part of its neighbours' states, so its share can be too high. All the states, of both spins, per eV and atom: 0.526 at the Fermi level. Below it they average 1.435 over 0.3 eV and 0.794 over 1.5 eV, and above it 0.788 and 0.854. Within 1.5 eV of the Fermi level, and averaged over about 0.1 eV, that density is highest (1.64) at −0.20 eV, and stays above half of that from −0.58 to −0.03 eV. It is lowest (0.34) at +0.50 eV.", "The remaining notes are on the crystal's structure and ground state.", "Learned potentials relaxed some other structures of this formula and put them higher, and DFT didn't calculate them, so one may still be lower.", "DFT often gives a metal weak moments that the real one lacks, so this one's may not be real."]}, "run_times": {"this_property": ["Our DFT code, r²SCAN single point with density of states, 8 runs (14 atoms, 800-point k-mesh for the density of states, spin-polarised): from 5.9 min (5×5×5 k-mesh) to 12 min (448 k-points) on 16 vCPUs (AMD EPYC), summing to 72 min.", "Of these, the runs added for the analysis of the shells (methods run: r²SCAN) used 9.9 vCPU-hours.", "Of these, the runs added for the analysis of the Fermi level (methods run: r²SCAN) used 9.4 vCPU-hours.", "A calculation may also rest on runs that weren't added for it."]}}